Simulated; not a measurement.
{"formula": "C17H14FIO2S", "space_group": "P-1", "property": "Bader charges", "method": {"name": "r²SCAN+rVV10, with Bader's analysis of the density", "program": "our DFT code", "known_error": "In our tests on over 100 crystals, our DFT code's and VASP's mean charges of an element differed by 0.01 e in the median, and by about 0.3 e at most, in perchlorates, where our DFT code's match a calculation with all the electrons."}, "notes": ["Sites are numbered by element in the order of the structure's list, and are given only where an element's atoms differ by 0.05 e or more.", "A Bader charge is not an oxidation state: in a salt it's usually smaller, and in an alloy it also counts how the atoms share the space.", "Our own script averages the atoms' charges, and gives any maximum of the density on a bond between two like atoms of a non-metal or metalloid to those atoms.", "The values leave out spin–orbit coupling.", "The remaining notes are on the crystal's structure and ground state.", "In a crystal of molecules, the gap in r²SCAN+rVV10 was typically 35 to 45% narrower than by G₀W₀ in our tests."], "structure": {"cell": {"a": 7.256, "b": 10.214, "c": 10.844, "alpha": 75.82, "beta": 87.45, "gamma": 74.1}, "sites": [["C", "2i", 0.0134, 0.2166, 0.3177], ["C", "2i", 0.0105, 0.768, 0.1767], ["C", "2i", 0.0201, 0.6975, 0.5984], ["C", "2i", 0.0416, 0.0876, 0.7966], ["C", "2i", 0.0567, 0.7258, 0.8063], ["C", "2i", 0.127, 0.5587, 0.6319], ["C", "2i", 0.1637, 0.5853, 0.8446], ["C", "2i", 0.2009, 0.5034, 0.7548], ["C", "2i", 0.2357, 0.5215, 0.9739], ["C", "2i", 0.2588, 0.5702, 0.0786], ["C", "2i", 0.3381, 0.4491, 0.1804], ["C", "2i", 0.3595, 0.3344, 0.1273], ["C", "2i", 0.393, 0.425, 0.3077], ["C", "2i", 0.435, 0.1951, 0.1902], ["C", "2i", 0.445, 0.0799, 0.1258], ["C", "2i", 0.4681, 0.2862, 0.3729], ["C", "2i", 0.4911, 0.1733, 0.3166], ["H", "2i", 0.0252, 0.7906, 0.8741], ["H", "2i", 0.0425, 0.6839, 0.2636], ["H", "2i", 0.0827, 0.005, 0.884], ["H", "2i", 0.0788, 0.9275, 0.2498], ["H", "2i", 0.1002, 0.2478, 0.8789], ["H", "2i", 0.0977, 0.1085, 0.3487], ["H", "2i", 0.162, 0.0767, 0.7326], ["H", "2i", 0.1551, 0.4961, 0.5621], ["H", "2i", 0.2925, 0.3971, 0.7813], ["H", "2i", 0.3015, 0.0683, 0.1136], ["H", "2i", 0.381, 0.5106, 0.3525], ["H", "2i", 0.4499, 0.9332, 0.628], ["H", "2i", 0.4692, 0.021, 0.8193], ["H", "2i", 0.4972, 0.8965, 0.9693], ["O", "2i", 0.2938, 0.3779, 0.004], ["O", "2i", 0.382, 0.7536, 0.1633], ["S", "2i", 0.2249, 0.7468, 0.0818], ["I", "2i", 0.4529, 0.7547, 0.4338], ["F", "2i", 0.0539, 0.2487, 0.5208]], "relaxed_in": "r²SCAN+rVV10", "starting_structure": "a measured one from the Crystallography Open Database"}, "values": {"mean_charges_e": {"C": 0.05, "H": 0.06, "O": -1.24, "S": 1.34, "I": 0.14, "F": -0.7}, "charges_of_unlike_sites_e": {"C1": 0.03, "C2": -0.13, "C3": 0.48, "C4": -0.02, "C5": -0.01, "C6": 0.01, "C7": 0.03, "C8": -0.01, "C9": 0.46, "C10": -0.18, "C11": 0.01, "C12": 0.43, "C13": 0.03, "C14": 0.05, "C15": -0.01, "C16": -0.26, "C17": 0.0, "H1": 0.05, "H2": 0.07, "H3": 0.01, "H4": 0.03, "H5": 0.06, "H6": 0.08, "H7": 0.04, "H8": 0.08, "H9": 0.11, "H10": 0.02, "H11": 0.09, "H12": 0.06, "H13": 0.04, "H14": 0.06, "O1": -1.15, "O2": -1.33}, "mean_basin_volumes_Å3": {"C": 10.0, "H": 6.6, "O": 15.1, "S": 15.3, "I": 44.2, "F": 16.1}}, "ground_state": {"method": "r²SCAN+rVV10", "program": "our DFT code", "energy_above_hull_meV_per_atom": 224, "magnetic_order": "none"}, "notes_on_the_results": {"notes": ["The remaining notes are on the crystal's structure and ground state.", "Its volume ends 5% smaller than in the measured structure from which it began. The calculation leaves out thermal and zero-point expansion."]}, "run_times": {"this_property": ["Our DFT code, r²SCAN+rVV10 single point with Bader charges (72 atoms, 60 k-points): 32 s on 16 vCPUs (AMD EPYC)."]}}